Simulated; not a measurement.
{"material": "amorphous Ge₃₄Te₃₄Se₃₂", "family": "selector and phase-change alloys", "design": {"base": "Te", "second": "Se", "second_percent": 32, "third": "Ge", "third_percent": 34, "fourth": null, "fourth_percent": 0}, "nominal_atomic_percent": {"Ge": 34.0, "Se": 32.0, "Te": 34.0}, "method": "A learned potential (a NEP) cooled 6 melts of about 100 atoms (starting temperature 1200 K) at 0.7 K/ps, under 0.3 GPa, and another, PET-MAD, annealed them. r²SCAN+rVV10 then relaxed each glass's atoms and volume at 0 K. The melts were cooled under a load, which was chosen to bring six trial glasses near their measured densities. So fast a quench leaves more disorder than a real glass has, and the composition may really crystallise or unmix. VASP then calculated the cells in r²SCAN+rVV10 at one k-point, without spin. A cell counts as relaxed if no force is over 0.15 eV/Å. A learned potential proposes how the ions follow a strain or a field, and directions in which it slides are pinned. That can leave one cell's modulus a fifth too high. The moduli are Voigt's averages, an upper bound. Neighbours are counted within 0.4 Å of the sum of their covalent radii but not across four-membered rings, and their means are over the atoms. The mean bond length averages each kind of bond's median. The formation energy is from the elements' crystals and molecules, whose runs had their own cutoff and k-meshes, with no correction. The electrons' responses are plain r²SCAN's. The spectrum is of independent electrons on a finer mesh, with the empty bands raised by HSE06's shift. Tauc's line is fitted where α is 100,000 to 400,000 per cm. The index is at 1550 nm, from that spectrum alone. The index leaves out the defects' absorption, below the Tauc gap or under 0.25 eV in r²SCAN. A nearly gapless cell's index can be a fifth from the others'.", "check_against_measurements": {"summary": "Against measurements on chalcogenide films and glasses, this method's mean error, and its root-mean-square error in a change, were: density 3% low and 4% (32 cases, and 1 with no value); Young's modulus 14% low and 20% (32 cases); index 7% high and 11% (18 cases); dielectric constant κ 4% high and 24% (8 cases, and 2 with no value); Tauc gap 22% low and 29% (27 cases). Over amorphous materials of all sorts, they were 1% high and 2% for 50 bond lengths, and 1% high and 13% for 53 coordination numbers. Between like materials the Tauc gap did no better than predicting no change. There were too few cases to judge dielectric constant κ. No formation energy or thermal conductivity was compared.", "properties": {"density": {"bar": "met", "least_change_taken_as_resolved": "10%"}, "Young's modulus": {"bar": "missed, with an error in a change of 20%, against a bar of 13% and 44% for predicting no change", "least_change_taken_as_resolved": "22%"}, "refractive index": {"bar": "missed, with an error in a change of 11%, against a bar of 3.5% and 22% for predicting no change", "least_change_taken_as_resolved": "13%"}, "mean bond length": {"bar": "missed, with an error in a change of 2.7% among films, against a bar of 2% and 22% for predicting no change", "least_change_taken_as_resolved": "4%"}, "mean coordination number": {"bar": "missed, with an error in a change of 13% (15% among films), against a bar of 10% and 69% for predicting no change", "least_change_taken_as_resolved": "17%"}}, "failed": {"Tauc gap, between like materials": "an error in a change of 29%, against a bar of 9% and 24% for predicting no change"}}, "remarks": ["Tauc's line is fitted to the cells' mean r²SCAN spectrum of independent electrons, raised by that much, where α is 100,000 to 400,000 cm⁻¹."], "density_g_per_cm3": {"mean": 4.91, "standard_error": 0.022, "cells": 6}, "youngs_modulus_gpa": {"mean": 21.754, "standard_error": 0.806, "cells": 6}, "refractive_index": {"mean": 3.383, "standard_error": 0.094, "cells": 4}, "static_dielectric_constant": {"mean": 16.432, "standard_error": 1.59, "cells": 3}, "tauc_gap_ev": {"mean": 0.905, "standard_error": 0.078, "cells": 4}, "mean_coordination": {"mean": 2.67, "standard_error": 0.011, "cells": 6}, "mean_bond_length_angstrom": {"mean": 2.523, "standard_error": 0.005, "cells": 6}, "formation_energy_ev_per_atom": {"mean": -0.067, "standard_error": 0.002, "cells": 6}, "reuss_lower_bound_on_youngs_modulus_gpa": 19.745, "neighbours": {"Ge": {"Ge": {"number": 0.216, "median_distance_angstrom": 2.492}, "Se": {"number": 1.922, "median_distance_angstrom": 2.398}, "Te": {"number": 1.578, "median_distance_angstrom": 2.627}}, "Se": {"Ge": {"number": 2.042, "median_distance_angstrom": 2.398}, "Te": {"number": 0.042, "median_distance_angstrom": 2.653}}, "Te": {"Ge": {"number": 1.578, "median_distance_angstrom": 2.627}, "Se": {"number": 0.039, "median_distance_angstrom": 2.653}, "Te": {"number": 0.559, "median_distance_angstrom": 2.789}}}, "spectrum": {"note": "Near and below the gap it includes the defect states that so fast a quench leaves.", "photon_energy_ev": [0.4, 0.9, 1.4, 1.9, 2.4, 2.9, 3.4, 3.9], "epsilon_2": [0.0, 0.197, 2.967, 7.179, 9.272, 9.257, 9.06, 9.524]}, "notes_on_the_results": {"remarks": ["Cell 3 gave no response to a field. Its ε∞ was very uneven or far too large, as a level in the gap can make it, and is left out.", "HSE06's highest filled and lowest empty levels at Γ, which may be a defect's, lie 1.11, 1.10, 1.04, 1.33 eV apart in the cells. It puts the six levels on each side of the gap 0.41 eV further apart, on average, than r²SCAN does.", "The cells' own indices are 3.411, 3.220, 3.627, 3.257, and those cells' mean density is 4.925 g/cm³."]}, "run_times": ["melt and quench on a learned NEP in LAMMPS, and an anneal on PET-MAD-S 1.6, 6 runs (100 atoms): 737 to 797 s each on 4 vCPUs (AMD EPYC, Intel Xeon).", "r²SCAN+rVV10 relaxation in VASP, 6 runs (100 atoms): 441 to 1,027 s each on 16 vCPUs (AMD EPYC, Intel Xeon).", "r²SCAN response to a field in VASP, 4 runs (100 atoms): 1,530 to 5,003 s each on 16 vCPUs (AMD EPYC).", "r²SCAN+rVV10 force constants in VASP, 4 runs (100 atoms): 377 to 826 s each on 16 vCPUs (AMD EPYC, Intel Xeon).", "r²SCAN+rVV10 elastic constants in VASP, 6 runs (100 atoms): 749 to 1,202 s each on 16 vCPUs (AMD EPYC, Intel Xeon).", "HSE06 levels in VASP, 4 runs (100 atoms): 156 to 268 s each on 16 vCPUs (AMD EPYC, Intel Xeon).", "r²SCAN optical spectrum in VASP, 4 runs (100 atoms): 415 to 913 s each on 16 vCPUs (AMD EPYC, Intel Xeon)."]}